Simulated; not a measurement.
{"molecule": "MoBr", "what": "How molybdenum monobromide ionises, takes up an electron and breaks into ions, in the gas", "formula": "BrMo", "about": "Each species is calculated as one molecule in vacuum, in its lowest form found. Molecules are chosen to fill series, and some have never been made.", "series": ["The ions of MBr, in the gas", "The ions of MoX, in the gas", "The ions of MoOₙBr, in the gas", "The ions of Mo(NtBu)ₙBr, in the gas", "The ions of MoCpₙBr, in the gas", "The ions of MoClₙBr, in the gas", "The ions of MoBrₙ, in the gas", "The ions of MoBr(CO)ₙ, in the gas", "Ions by the loss of Br from MBr, in the gas", "Ions by the loss of X from MoX, in the gas", "Ions by the loss of Br from MoOₙBr, in the gas", "Ions by the loss of Br from Mo(NtBu)ₙBr, in the gas", "Ions by the loss of Br from MoCpₙBr, in the gas", "Ions by the loss of Br from MoClₙBr, in the gas", "Ions by the loss of Br from MoBrₙ, in the gas", "Ions by the loss of Br from MoBr(CO)ₙ, in the gas"], "method": {"program": "PySCF 2.15.1, with density fitting. Our own code converges most of its orbitals, by direct minimisation, moves the atoms, and does some of its sums in a faster order.", "structures": "Relaxed in ωB97X-D3(BJ) and def2-TZVP (def2-SVP on C and H past 12 atoms), with core potentials beyond Kr, and with diffuse s and p functions for an anion. Differences of its forces gave the harmonic vibrations. Hirshfeld's charges and spins rest on spherical, spin-restricted Hartree–Fock atoms in their ground configurations, with fractional fillings.", "search": "A neutral's shapes, conformers and spins were searched with the learned potential OrbMol-v2, and then with DFT. Each ion was relaxed in its likely spins, first in def2-SVP, from the neutral's structure, from forms that the potential proposed and, with up to 8 atoms, from stretched and bent ones. It's the lowest form that any start reached, even if its bonds changed. Other isomers weren't searched for, and may lie lower.", "energies": "Differences of single points on those structures, with all electrons and scalar relativity (X2C), in x2c-TZVPPall with diffuse s, p and d functions (on H, x2c-TZVPall with a diffuse s). Each electronic state is the lowest found in ωB97X-D3(BJ), and the other methods start from it. Open shells are unrestricted, and so is a singlet where that was found to lower it. The main method is ωB97M-V, whose VV10 term is added after convergence, and B2GP-PLYP is a double hybrid. Each species has the spin that is lowest in ωB97M-V, unless all three other functionals put another lower. PBE0, and r²SCAN more so, tend to spread a hole or an extra electron too widely, which makes such ions too stable. An anion counts only if it holds its electron, in ωB97M-V and at its own structure, since the energy of one that doesn't depends on the basis.", "CCSD(T)": "On BHandHLYP's determinant of the same state, in x2c-QZVPPall with diffuse s to f functions (on H, x2c-TZVPPall with diffuse s and p). The empty orbitals are cut to the natural ones with fillings over about 10⁻⁴, and MP2 adds the rest. The valence is correlated, with the outer core of groups 1 to 12 and the filled d shell of groups 13 and 14. It isn't extrapolated to a complete basis.", "shared_terms": "Every method's value includes the same spin–orbit shift, from two-component X2C with Boettger's screening, in a split-valence basis, with 30% exact and 70% non-collinear Slater exchange, whose spin part is scaled where a transition metal's spin would otherwise change. In tests that scaling itself lowered a state by up to 0.14 eV (2% of an ionisation energy), and which states had it isn't recorded. The shift can also miss much of a degenerate level's lowering, which matters most in small radicals of heavy metals. Adiabatic values and thresholds are for 0 K, with the same unscaled zero-point energies. Vertical ones have none. An affinity is positive where the anion lies below the neutral.", "neutrals_whose_search_was_refined_in_PBE0-D3(BJ)_in_dft": ["MoBr"]}, "checks_against_measurements": ["On 24 measured vertical ionisation energies of transition metals' compounds (d⁰ and d¹⁰ halides and oxides, metallocenes and two carbonyls), ωB97M-V is off by a mean of 0.22 eV (2.3%), which passes the limit of 5% that was set beforehand, as do its trends. It had no case like this one, so this counts as unchecked.", "On 23 measured adiabatic ionisation energies of transition metals' compounds (small oxides, carbonyls, Cp compounds and three monofluorides), ωB97M-V is off by a mean of 0.22 eV (2.9%), which passes the limit of 5% that was set beforehand, as do its trends. It had no case like this one, so this counts as unchecked.", "On 36 measured adiabatic electron affinities of transition metals' compounds (mostly oxides and carbonyls, with only two halides), ωB97M-V is off by a mean of 0.20 eV (9.8%), which passes the limit of 12% that was set beforehand, as do its trends. It had no case like this one, so this counts as unchecked.", "On 14 measured vertical detachment energies (two thirds of them of metal halides' closed-shell anions), ωB97M-V is off by a mean of 0.13 eV (2.7%), but that is too few to judge. It gave no value for 1 more. Its mean signed error is -2.0%, and its largest is 0.22 eV. Its differences between related molecules are 17% off, and 5 of the 5 that are clearly not zero have the right sign. The other methods' mean errors are PBE0-D3(BJ) 11.1% on 14, r²SCAN-D4 15.0% on 14, B2GP-PLYP-D3(BJ) 5.4% on 14, CCSD(T) 1.2% on 14.", "On 16 measured thresholds of dissociative ionisation (of halomethanes, three hydrides and three carbonyls), ωB97M-V is off by a mean of 0.25 eV (2.1%), which passes the limit of 3% that was set beforehand, as do its trends. It had no case like this one, so this counts as unchecked.", "Vertical affinities and the other thresholds have no check of their own."], "check_of_the_search": "120 of these molecules, of up to 25 atoms, were drawn at random and calculated again from other starts, with twice the search. Of 63 main-group ones, 59 kept their ionisation energies and adiabatic affinity within 0.05 eV (about 0.5% of an ionisation energy), and in 1 a value changed by over 0.2 eV or only one search found the ion. Of 57 with a transition metal, 54 kept their ionisation energies and adiabatic affinity within 0.05 eV (about 0.5% of an ionisation energy), and in none a value changed by over 0.2 eV or only one search found the ion.", "check_in_a_second_code": "Psi4 1.11 repeated ωB97M-V's single points for 56 small molecules drawn at random, from its own first guess and with no search for the electronic state. Of 99 adiabatic ionisation energies and affinities, 88 agree within 0.02 eV (about 0.2% of an ionisation energy, or 1% of an affinity), and 9 differ by over 0.1 eV. In 8 of those Psi4's total energies are the higher, as they would be if it stopped in a higher state. The median difference is 0.3 meV. ", "doubts": ["Some of these results are doubtful; see the notes after them."], "ionisation": {"vertical_ionisation_energy": {"eV": {"ωB97M-V": 7.99, "PBE0-D3(BJ)": 8.12, "r²SCAN-D4": 8.26, "B2GP-PLYP-D3(BJ)": 8.01, "CCSD(T)": 8.12}, "agreement": "They agree on its sign, and span 0.27 eV (3% of ωB97M-V's).", "of_which_eV": {"spin–orbit": -0.11}}, "adiabatic_ionisation_energy": {"eV": {"ωB97M-V": 7.95, "PBE0-D3(BJ)": 8.08, "r²SCAN-D4": 8.23, "B2GP-PLYP-D3(BJ)": 7.98, "CCSD(T)": 8.1}, "agreement": "They agree on its sign, and span 0.28 eV (4% of ωB97M-V's).", "of_which_eV": {"zero-point": 0.0, "spin–orbit": -0.1}}, "the_ion's_relaxation_from_the_neutral's_structure_in_ωB97M-V_eV": -0.04, "the_orbital_that_is_emptied_in_ωB97M-V": {"percent_on": {"Mo 4d": 48, "Mo 5s": 43, "Br 4p": 6}, "rms_radius_Å": 1.6, "without_that_electron_it_is_a": "quintet"}}, "attachment": {"vertical_electron_affinity": {"eV": {"ωB97M-V": 1.05, "PBE0-D3(BJ)": 1.1, "r²SCAN-D4": 1.13, "B2GP-PLYP-D3(BJ)": 1.02, "CCSD(T)": 1.17}, "agreement": "They agree on its sign, and span 0.15 eV (14% of ωB97M-V's).", "of_which_eV": {"spin–orbit": 0.0}}, "adiabatic_electron_affinity": {"eV": {"ωB97M-V": 1.24, "PBE0-D3(BJ)": 1.26, "r²SCAN-D4": 1.31, "B2GP-PLYP-D3(BJ)": 1.2, "CCSD(T)": 1.36}, "agreement": "They agree on its sign, and span 0.16 eV (13% of ωB97M-V's).", "of_which_eV": {"zero-point": 0.01, "spin–orbit": 0.0}}, "anion's_vertical_detachment_energy": {"eV": {"ωB97M-V": 1.38, "PBE0-D3(BJ)": 1.43, "r²SCAN-D4": 1.48, "B2GP-PLYP-D3(BJ)": 1.35, "CCSD(T)": 1.51}, "agreement": "They agree on its sign, and span 0.16 eV (12% of ωB97M-V's).", "of_which_eV": {"spin–orbit": 0.0}}, "the_ion's_relaxation_from_the_neutral's_structure_in_ωB97M-V_eV": -0.18, "the_extra_electron's_orbital_in_the_relaxed_anion_in_ωB97M-V": {"percent_on": {"Mo 5s": 48, "Mo 4d": 19, "Br 4p": 12, "beyond the free atoms' filled and partly filled shells": 18}, "rms_radius_Å": 2.4, "without_that_electron_it_is_a": "sextet"}}, "breaking": {"a_threshold_is": "The least energy that an electron has to bring, for two parts at rest in their lowest forms. An ion can appear later than that, since no barrier or rate of breaking is calculated, and attachment happens only at the molecule's resonances, which aren't calculated either. A negative threshold means that the step gives out energy. To break a bond into neutrals or an ion pair, an electron usually has to excite the molecule first, which can take several eV more than the energy given. Only the breaks that are listed were calculated, and another, such as one within a ligand or the loss of H2 or HX, may need less.", "breaks": [{"parts": [{"species": "Mo", "name": "molybdenum atom", "spins": {"Mo": "septet", "Mo⁺": "sextet", "Mo⁻": "sextet"}, "in_ωB97M-V_eV": {"adiabatic ionisation energy": 6.91, "adiabatic electron affinity": 0.62}}, {"species": "Br", "name": "bromine atom", "spins": {"Br": "doublet", "Br⁺": "triplet", "Br⁻": "singlet"}, "in_ωB97M-V_eV": {"adiabatic ionisation energy": 11.71, "adiabatic electron affinity": 3.23}}], "thresholds": [{"bond dissociation energy at 0 K": "MoBr → Mo + Br", "eV": {"ωB97M-V": 3.21, "PBE0-D3(BJ)": 3.2, "r²SCAN-D4": 3.21, "B2GP-PLYP-D3(BJ)": 3.32, "CCSD(T)": 3.16}, "agreement": "They agree on its sign, and span 0.16 eV (5% of ωB97M-V's).", "of_which_eV": {"zero-point": -0.02, "spin–orbit": -0.15}}, {"dissociative ionisation": "e⁻ + MoBr → Mo⁺ + Br + 2 e⁻", "eV": {"ωB97M-V": 10.12, "PBE0-D3(BJ)": 10.4, "r²SCAN-D4": 10.69, "B2GP-PLYP-D3(BJ)": 10.29, "CCSD(T)": 10.24}, "agreement": "They agree on its sign, and span 0.57 eV (6% of ωB97M-V's).", "of_which_eV": {"zero-point": -0.02, "spin–orbit": -0.15}, "dissociation_energy_of_MoBr⁺_into_these_in_ωB97M-V_eV": 2.17}, {"dissociative ionisation": "e⁻ + MoBr → Mo + Br⁺ + 2 e⁻", "eV": {"ωB97M-V": 14.92, "PBE0-D3(BJ)": 14.95, "r²SCAN-D4": 15.03, "B2GP-PLYP-D3(BJ)": 14.99, "CCSD(T)": 14.83}, "agreement": "They agree on its sign, and span 0.20 eV (1% of ωB97M-V's).", "of_which_eV": {"zero-point": -0.02, "spin–orbit": -0.2}, "dissociation_energy_of_MoBr⁺_into_these_in_ωB97M-V_eV": 6.96}, {"dissociative attachment": "e⁻ + MoBr → Mo⁻ + Br", "eV": {"ωB97M-V": 2.59, "PBE0-D3(BJ)": 2.85, "r²SCAN-D4": 2.89, "B2GP-PLYP-D3(BJ)": 2.75, "CCSD(T)": 2.46}, "agreement": "They agree on its sign, and span 0.43 eV (17% of ωB97M-V's).", "of_which_eV": {"zero-point": -0.02, "spin–orbit": -0.15}, "dissociation_energy_of_MoBr⁻_into_these_in_ωB97M-V_eV": 3.83}, {"dissociative attachment": "e⁻ + MoBr → Mo + Br⁻", "eV": {"ωB97M-V": -0.02, "PBE0-D3(BJ)": -0.06, "r²SCAN-D4": -0.11, "B2GP-PLYP-D3(BJ)": 0.08, "CCSD(T)": -0.1}, "agreement": "They disagree on its sign, and span 0.19 eV.", "of_which_eV": {"zero-point": -0.02, "spin–orbit": 0.01}, "dissociation_energy_of_MoBr⁻_into_these_in_ωB97M-V_eV": 1.22}, {"ion pair": "e⁻ + MoBr → Mo⁺ + Br⁻ + e⁻", "eV": {"ωB97M-V": 6.89, "PBE0-D3(BJ)": 7.13, "r²SCAN-D4": 7.36, "B2GP-PLYP-D3(BJ)": 7.05, "CCSD(T)": 6.98}, "agreement": "They agree on its sign, and span 0.47 eV (7% of ωB97M-V's).", "of_which_eV": {"zero-point": -0.02, "spin–orbit": 0.01}}]}], "notes": ["In ωB97M-V the lowest dissociative ionisation here is e⁻ + MoBr → Mo⁺ + Br + 2 e⁻, at 10.12 eV. It's the lowest in the other methods too.", "In ωB97M-V the lowest dissociative attachment here is e⁻ + MoBr → Mo + Br⁻, at -0.02 eV. It's the lowest in the other methods too."]}, "structures": [{"species": "MoBr", "spin": "sextet", "⟨S²⟩_in_ωB97M-V": 8.76, "in_ωB97X-D3(BJ)": {"parts": [{"part": "Mo", "count": 1, "Hirshfeld_charge_e": 0.31, "Hirshfeld_spin": 4.85}, {"part": "Br", "count": 1, "distances_Å": {"Mo–Br": 2.433}, "Hirshfeld_charge_e": -0.31, "Hirshfeld_spin": 0.15}], "zero_point_energy_eV": 0.017, "harmonic_wavenumbers_cm⁻¹": "276", "atoms_Å": "Mo 0.000 0.000 0.000; Br -2.399 -0.002 -0.408"}}, {"species": "MoBr⁺", "spin": "quintet", "⟨S²⟩_in_ωB97M-V": 6.02, "spins_relaxed": ["singlet", "triplet", "quintet", "septet"], "starts_relaxed": {"by DFT": 7}, "in_ωB97X-D3(BJ)": {"parts": [{"part": "Mo", "count": 1, "Hirshfeld_charge_e": 1.04, "Hirshfeld_spin": 3.79}, {"part": "Br", "count": 1, "distances_Å": {"Mo–Br": 2.351}, "Hirshfeld_charge_e": -0.04, "Hirshfeld_spin": 0.21}], "zero_point_energy_eV": 0.021, "harmonic_wavenumbers_cm⁻¹": "338", "atoms_Å": "Mo 0.000 0.000 0.000; Br -2.329 0.002 -0.319"}}, {"species": "MoBr⁻", "spin": "septet", "⟨S²⟩_in_ωB97M-V": 12.0, "spins_relaxed": ["singlet", "triplet", "quintet", "septet"], "electronic_energies_of_other_low_spins_over_this_one_eV": {"quintet": {"ωB97M-V": 0.18, "PBE0-D3(BJ)": 0.46, "r²SCAN-D4": 0.54, "B2GP-PLYP-D3(BJ)": 0.27, "note": "This is a mixture of spins (⟨S²⟩ is 6.58 in ωB97M-V), so the pure quintet's gap may differ much."}}, "starts_relaxed": {"by DFT": 10}, "in_ωB97X-D3(BJ)": {"parts": [{"part": "Mo", "count": 1, "Hirshfeld_charge_e": -0.46, "Hirshfeld_spin": 5.84}, {"part": "Br", "count": 1, "distances_Å": {"Mo–Br": 2.634}, "Hirshfeld_charge_e": -0.54, "Hirshfeld_spin": 0.16}], "zero_point_energy_eV": 0.011, "harmonic_wavenumbers_cm⁻¹": "179", "atoms_Å": "Mo 0.000 0.000 0.000; Br -2.606 0.068 -0.375"}}], "notes_on_the_results": {"doubts": ["The spin–orbit shift, which is only rough for a transition metal's ions, is 0.20 eV for e⁻ + MoBr → Mo + Br⁺ + 2 e⁻ (and over 0.1 eV for the adiabatic ionisation energy, the vertical ionisation energy and 3 more thresholds)."]}, "run_times": ["ωB97X-D3(BJ) relaxations of a neutral species, with its vibrations, and its single points in four functionals and with spin–orbit coupling, and its ions at that structure, its Hartree–Fock orbitals and its dipole in small fields, in PySCF, 3 runs (1 to 2 atoms): 18 to 272 s each on 4 vCPUs (AMD EPYC).", "CCSD(T) in a quadruple-zeta basis, in PySCF, 3 runs (2 atoms): 93 to 172 s each on 8 vCPUs (AMD EPYC, Intel Xeon).", "ωB97X-D3(BJ) relaxations of a cation, with its vibrations, and its single points in four functionals and with spin–orbit coupling, in PySCF, 3 runs (1 to 2 atoms): 17 to 229 s each on 4 vCPUs (AMD EPYC).", "ωB97X-D3(BJ) relaxations of an anion, with its vibrations, and its single points in four functionals and with spin–orbit coupling, in PySCF, 3 runs (1 to 2 atoms): 22 to 203 s each on 4 vCPUs (AMD EPYC).", "CCSD(T) in a quadruple-zeta basis, in PySCF, 6 runs (1 atoms): 13 to 31 s each on 4 vCPUs (AMD EPYC)."]}